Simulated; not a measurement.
{"step": "OH* → H* + O*", "face": "Ir(100)", "about": "Part of a network of reactions for the thermal atomic layer deposition of Ir on itself. The slab was cut from the crystal at rev-vdW-DF2's lattice (a = 3.859 Å), and is 7.7 Å thick, with its lowest 60% of atoms held. In rev-vdW-DF2 its surface energy is 22% above that of the lowest face that was tried, (111). In rev-vdW-DF2's tests of this slab with Cl, CO and an adatom, a finer k-mesh than the energies' moved an energy of adsorption by up to 0.009 eV (0.5%), a wider cell (where the site was the same) by 0.02 eV (0.9%), and more held layers by 0.06 eV (3.3%), where the percentages are of those energies' mean size. This face is as it was cut. A real clean Ir(100) takes on a denser, nearly hexagonal top layer, which many adsorbates undo, and which wasn't calculated.", "method": "Plane-wave PAW DFT in our DFT code. rev-vdW-DF2 made the structures and vibrations, from starts that learned potentials proposed, and r²SCAN+rVV10, optB88-vdW and RPBE are single points on those structures. optB88-vdW is close kin to rev-vdW-DF2, so their agreement shows little, and RPBE has no dispersion, so it binds large fragments too weakly. A star marks what is adsorbed. Each fragment is alone in its cell on a clean face, where a film that grows is crowded and rough. Energies are electronic, with no zero-point energy unless they say so. The slab is Ir80, with its lowest 48 atoms held, in a cell of 1.19 nm² by 22.5 Å, with a dipole correction. Its k-mesh is 2×2 shifted for structures and 3×3 shifted for energies, which are extrapolated from a Gaussian smearing of 0.2 eV. Each energy had a search for lower electronic states. rev-vdW-DF2's also tested for a magnet, and the other methods have spin only where it found one. Wavenumbers are with the slab held still, so by the reduced mass the stretch of a bond to one of its atoms is too low, by up to about half where that atom is much the lighter. Reactants and products are each at their lowest found, and apart, from runs that aren't among those timed here. Atoms count as bonded within 1.22 times the sum of their covalent radii plus 0.1 Å, and hollows of different stacking aren't told apart.", "search": "The learned potential PET-MAD began 18 scans and 40 guesses with the bonds half made, and refined the lowest, which it also tried at 24 other places. Another learned potential climbed from 32 copies of the lowest tops. DFT tried 1 of the lowest paths, and a lower one may exist. Moves between sites and conformers are taken to be faster than the step. One calculator jumped between all these structures, which is the likely cause of any warning on its trajectory's energy.", "known_errors": ["Against 15 barriers of small molecules on Ru, Rh, Ir and NiAl, derived from measurements (three are those of functionals that match molecular beams, one of them RPBE), the mean absolute error was 0.41 eV (46% of the mean size) in rev-vdW-DF2, 0.50 (55%) in r²SCAN+rVV10, 0.35 (39%) in optB88-vdW and 0.16 (18%) in RPBE. On average rev-vdW-DF2 put the 7 from the gas 0.56 eV (77%) too low, the 5 splittings on the surface 0.29 eV (31%) too low and the 3 recombinations 0.28 eV (22%) too high. In rev-vdW-DF2, 29 differences between them of over 0.2 eV (0.87 on average) were 58% off, and 86% had the right sign. So rev-vdW-DF2 missed our pass mark (0.2 eV and 25%, with differences under 50% off and 85% right in sign). RPBE met it. Trends between faces are barely tested. No measured case had a halogen, a precursor or a large ligand, or was on Mo or a silicide.", "A random 162 steps were searched again on PET-MAD alone, about three times as hard and from another seed. In rev-vdW-DF2 its top was over 0.1 eV lower (about 14% of a typical barrier) in 24, and that much higher in 11. Only 10 of the lower ones were converged saddles that lead to the products, and those were at most 0.5 eV lower.", "As a test of the program alone, VASP made r²SCAN+rVV10 single points on the same structures for 1099 steps of smaller fragments without spin. Its barriers differed from our DFT code's by a mean 0.004 eV (0.6% of their mean size), and by at most 0.03."], "outcome": "The top is a saddle that was converged on DFT's forces, with a negative curvature along its mode. DFT relaxations from its two sides gave the structures before and after it. Those could stop at 0.05 eV/Å, so either may be a shelf and no true minimum.", "top_above_the_reactants_eV": {"rev-vdW-DF2": 0.84, "r²SCAN+rVV10": 0.94, "optB88-vdW": 0.9, "RPBE": 0.91, "range": "0.10 eV, 11% of their mean size (0.10 eV without RPBE)"}, "reaction_energy_eV": {"rev-vdW-DF2": 0.02, "r²SCAN+rVV10": 0.02, "optB88-vdW": 0.04, "RPBE": 0.07, "range": "0.05 eV, of values near zero (0.02 eV without RPBE)", "signs": "too near zero to tell"}, "rates": {"about": "By transition-state theory, at kT/h over the highest in free energy of the top and the two sides, with no tunnelling, diffusion or count of equivalent paths. Where two fragments meet, a constant is per site, and is to be multiplied by both coverages. The adsorbate's atoms vibrate harmonically on a rigid slab, with imaginary modes and those under 50 cm⁻¹ raised to that, which understates the entropy of what is loosely bound.", "°C": [200, 300, 400], "forward": {"rev-vdW-DF2_zero_point_change_to_the_top_eV": -0.21, "rev-vdW-DF2_prefactor_over_the_top_at_300_°C_per_s": "8.0e+12", "log10_rate_constant_per_s": {"rev-vdW-DF2": [6.2, 7.4, 8.3], "r²SCAN+rVV10": [5.1, 6.5, 7.5], "optB88-vdW": [5.6, 6.9, 7.9], "RPBE": [5.4, 6.8, 7.7], "range": [1.1, 0.9, 0.8], "range_without_RPBE": [1.1, 0.9, 0.8]}}, "backward": {"rev-vdW-DF2_zero_point_change_to_the_top_eV": -0.08, "rev-vdW-DF2_prefactor_over_the_top_at_300_°C_per_s": "8.9e+12", "log10_rate_constant_per_s": {"rev-vdW-DF2": [5.0, 6.5, 7.5], "r²SCAN+rVV10": [3.8, 5.5, 6.6], "optB88-vdW": [4.6, 6.1, 7.2], "RPBE": [4.8, 6.2, 7.3], "range": [1.2, 1.0, 0.9], "range_without_RPBE": [1.2, 1.0, 0.9]}}}, "in_rev-vdW-DF2": {"apart": {"OH*": "O to 2 Ir", "H*": "H to 2 Ir", "O*": "O to 2 Ir"}, "along_the_path": {"before": {"eV_against_the_top_on_the_structures_mesh": -0.86, "parting_O1–H2_Å": 0.98, "bonded": "O to 2 Ir"}, "top": {"eV_against_the_top_on_the_structures_mesh": 0.0, "parting_O1–H2_Å": 1.4, "bonded": "O to 2 Ir"}, "after": {"eV_against_the_top_on_the_structures_mesh": -0.87, "parting_O1–H2_Å": 2.81, "bonded": "O to 2 Ir; H to 2 Ir"}}, "at_the_top": {"bonds_to_the_slab_Å": {"O1–Ir(s)": [2.0, 2.01]}, "bader_charge_e": -0.6, "bader_charges_e": {"O1": -0.78, "H2": 0.18}, "work_function_eV": {"clean": 5.81, "with_it": 5.88}, "d_band_centre_of_the_bonded_atoms_when_clean_eV": -2.02, "largest_move_of_a_slab_atom_Å": 0.11, "wavenumbers_cm-1": "1423i 273 367 391 500 961", "structure_Å": "O1 0.00 0.00 1.42; H2 0.02 1.37 1.15; Ir(s) -1.43 -0.44 0.09; Ir(s) 1.43 -0.44 0.09"}}, "run_times": ["a search for a fragment's poses with the learned potential PET-MAD (82 atoms): 119 s on 16 vCPUs (AMD EPYC).", "a search for a step's saddles with the learned potential PET-MAD (82 atoms): 1,034 s on 16 vCPUs (AMD EPYC).", "rev-vdW-DF2 search for a saddle and its ends in our DFT code, with the learned potential PET-MAD choosing the steps (82 atoms): 952 s on 16 vCPUs (AMD EPYC).", "rev-vdW-DF2 relaxation of a slab in our DFT code (80 atoms): 58 s on 16 vCPUs (Intel Xeon).", "rev-vdW-DF2 single point on a slab in our DFT code, with a search for lower electronic states, 3 runs (80 to 82 atoms): 42 to 1,419 s each on 16 vCPUs (AMD EPYC, Intel Xeon).", "r²SCAN+rVV10 single point on a slab in our DFT code, with a search for lower electronic states, 2 runs (80 to 82 atoms): 184 to 468 s each on 16 vCPUs (AMD EPYC, Intel Xeon).", "optB88-vdW single point on a slab in our DFT code, with a search for lower electronic states, 2 runs (80 to 82 atoms): 71 to 99 s each on 16 vCPUs (Intel Xeon).", "RPBE single point on a slab in our DFT code, with a search for lower electronic states, 2 runs (80 to 82 atoms): 59 to 84 s each on 16 vCPUs (AMD EPYC, Intel Xeon).", "searches for saddles and their ends with a learned potential, and not DFT (82 atoms): 12 s on one shared H100.", "rev-vdW-DF2 force constants of an adsorbate by finite differences in our DFT code (82 atoms): 205 s on 16 vCPUs (AMD EPYC)."]}